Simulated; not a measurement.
{"formula": "Hf3N4", "space_group": "R-3m", "property": "orbital make-up of the electronic states", "method": {"name": "r²SCAN, with Löwdin's projections of the states", "program": "our DFT code", "known_error": "In our tests on 61 crystals, our DFT code and VASP agreed within 0.05 eV on a centre and 1 point on a share nine times in ten, but another choice of orbitals often changes a share by 10 to 60% of itself, and typically moves a centre by 0.1 eV, or by 0.3 for an early metal's d and 0.7 for a metal's p."}, "notes": ["Our DFT code projects the states on free atoms' orbitals, made orthogonal by Löwdin's method, and our own script averages over energy, so counts and shares are approximate.", "A shell's centre is the mean energy of the middle 80% of its filled states, over all its element's atoms, and its marks are the means around their 10% and 90% points. Its count includes its share of the bonds, so a formally empty shell has one too.", "What a shell has below the lowest energy that is counted, as in the 2s bands of N, O and F, is left out, so its count can be short.", "Energies are from the valence-band top, and states are counted down to −12 eV. A shell may have gaps between its marks, so its centre is a mean and needn't be a level. Weight in a distant band can pull a mark far out, and the centre too.", "The shares of the highest filled and the lowest empty state are means over any states that are degenerate with them. Those within 0.3 eV can differ, since a flatter band nearby can outweigh that state.", "The rest of the states lies in shells that aren't named, such as most elements' outer s, or in no orbital, as between the atoms. Most metals' empty p shells aren't projected on, so their neighbours' counts and shares take in part of that weight.", "These states are calculated without spin–orbit coupling, which would split Hf 5d.", "The remaining notes are on the crystal's structure and ground state.", "The gap in r²SCAN is typically 20 to 30% too narrow, by our tests."], "caution": "The crystal's structure or ground state is in some doubt; see the notes after the results.", "values": {"filled_shells": {"Hf 5d": {"electrons_per_atom": 2.0, "centre_eV": -4.11, "lower_mark_eV": -5.7, "upper_mark_eV": -2.1}, "N 2p": {"electrons_per_atom": 4.2, "centre_eV": -3.44, "lower_mark_eV": -5.5, "upper_mark_eV": -1.4}}, "shares_within_0.3_eV_of_the_valence_band_top_percent": {"N 2p": 93, "Hf 5d": 3, "the rest": 4}, "shares_within_0.3_eV_of_the_conduction_band_bottom_percent": {"Hf 5d": 68, "N 2p": 21, "the rest": 11}, "shares_of_the_highest_filled_state_percent": {"N 2p": 97, "the rest": 3}, "shares_of_the_lowest_empty_state_percent": {"Hf 5d": 66, "N 2p": 21, "the rest": 12}}, "structure": {"cell": {"a": 3.395, "c": 25.241}, "sites": [["Hf", "3a", 0, 0, 0], ["Hf", "6c", 0, 0, 0.2219], ["N", "6c", 0, 0, 0.1322], ["N", "6c", 0, 0, 0.3781]], "relaxed_in": "r²SCAN", "starting_structure": "a calculated one from the Alexandria database"}, "ground_state": {"method": "r²SCAN", "program": "our DFT code", "energy_above_hull_meV_per_atom": 79, "magnetic_order": "none"}, "notes_on_the_results": {"notes": ["The remaining notes are on the crystal's structure and ground state.", "The crystal lies 79 meV per atom above another structure of this formula, one from OQMD in space group C2/m."]}, "run_times": {"this_property": ["Our DFT code, r²SCAN single point with density of states (7 atoms, 9×9×9 k-mesh, 19×19×19 k-mesh for the density of states): 18 s on 16 vCPUs (AMD EPYC)."]}}